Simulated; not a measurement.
{"formula": "CuTi2Se4", "space_group": "C2/m", "property": "relaxed structure and formation energy", "method": {"name": "r²SCAN", "program": "dft", "known_error": "On compounds other than oxides and halides in our tests, it missed measured formation enthalpies by 0.06 eV per atom and volumes by 1.6% on average. Its competing phases and elements may have used any of our builds. Put on one zero, their energies agreed within 0.13 meV per atom in nine of ten, but about one magnetic run in fifty ended in another state."}, "notes": ["A learned potential took the relaxation's first steps, and DFT finished it. No distortion of lower symmetry was looked for, except any that an order of spins or orbitals brings, so the crystal may be unstable against one.", "The hull is built from a list of measured and predicted phases of these elements, in the same method. Most of those were relaxed by a learned potential and then loosely by DFT, which in a few left the potential's cell as it was.", "In our tests the cohesive energies of 22 transition metals missed by 0.4 eV per atom on average, and a compound carries its elements' errors in proportion.", "The states at the Fermi level are averaged over about 0.1 eV.", "A label such as Se1 counts that element's sites, in the structure's order.", "The formation energy is relative to fcc Cu, ω-Ti (lower in r²SCAN than its usual form) and trigonal Se.", "Without a U, r²SCAN can turn an insulating sulfide or selenide with moments into a metal, as r²SCAN did GaV₄S₈ in our tests, though most such metals had no gap in HSE06 either."], "caution": "Some of these results are doubtful; see the notes after them.", "structure": {"cell": {"a": 13.662, "b": 3.611, "c": 6.237, "beta": 116.99}, "sites": [["Cu", "2a", 0, 0, 0], ["Ti", "4i", 0.2499, 0, 0.2374], ["Se", "4i", 0.1227, 0, 0.7858], ["Se", "4i", 0.3736, 0, 0.704]], "relaxed_in": "r²SCAN", "before_relaxation": {"source": "a calculated one from the Alexandria database", "space_group": "C2/m", "cell": {"a": 13.772, "b": 3.6, "c": 6.216, "beta": 116.69}, "sites": [["Cu", "2a", 0, 0, 0], ["Ti", "4i", 0.248, 0, 0.2345], ["Se", "4i", 0.1223, 0, 0.7825], ["Se", "4i", 0.3745, 0, 0.7026]]}}, "values": {"formation_energy_eV_per_atom": -1.071, "energy_above_hull_meV_per_atom": 41, "cohesive_energy_eV_per_atom": 4.41, "band_gap_eV": 0.0, "states_at_fermi_level_per_eV_per_atom": 0.53, "unenhanced_sommerfeld_coefficient_mJ_per_K2_per_mol_of_atoms": 1.25, "density_g_per_cm3": 5.75, "volume_Å3_per_atom": 19.59, "magnetic_order": "antiferromagnetic", "kind_of_order_is_decided_in_this_method": false, "net_moment_μB_per_formula_unit": 0.0, "dimensions_of_bonding": 3, "is_polar": false, "nearest_neighbours_Å": {"Ti–Se": 2.55, "Cu–Se": 2.57}, "neighbours": {"Cu": "6 Se (2 at 2.57 and 4 at 2.60 Å) and 2 Ti at 3.04 Å [CuSe₆ octahedron]", "Ti": "6 Se at 2.55 to 2.62 Å and 1 Cu at 3.04 Å [TiSe₆ octahedron, angles 87 to 94°]", "Se1": "3 Ti (1 at 2.55 and 2 at 2.56 Å) and 1 Cu at 2.57 Å", "Se2": "2 Cu at 2.60 Å and 3 Ti (2 at 2.61 and 1 at 2.62 Å)"}, "shortest_distances_of_other_pairs_Å": {"Ti–Ti": 3.47, "Cu–Cu": 3.61}, "lowest_mixture_of_other_formulas": [{"formula": "TiSe2", "space_group": "P-3m1", "share_of_atoms": 0.857, "formation_energy_eV_per_atom": -1.297, "structure_is_from": "the Materials Project"}, {"formula": "Cu", "share_of_atoms": 0.143}], "energy_above_that_mixture_meV_per_atom": 41}, "notes_on_the_results": {"notes": ["Through its 6 Se, Cu shares faces with 2 Ti, edges with 2 Cu, and corners with 12 Ti. Through its 6 Se, Ti shares a face with 1 Cu, edges with 6 Ti, and corners with 6 Cu.", "Another structure of this formula, one built by analogy with a form of CuTi₂S₄, in space group Fd-3m, lies 37 meV per atom below the crystal. That structure has a formation energy of −1.108 eV per atom and 20.7 Å³ per atom, and is listed with 14 atoms in its primitive cell. On its own mesh of k-points, that structure's gap is zero in r²SCAN (a full calculation may find another magnetic order, and a gap that differs by about 1 eV).", "The magnetic order is undecided, since the lowest states are too close to rank with confidence. DFT often gives a metal weak moments that the real one lacks, so this one's may not be real."]}, "run_times": {"relaxation_and_ground_state": ["The learned potential PET-MAD, first guess at the structure, which DFT may not use (7 atoms): 22 s on 4 vCPUs (Intel Xeon).", "r²SCAN single point, 2 runs (7 atoms): 9 s (64 k-points, spin-polarised) and 14 s (384 k-points, light settings) on 4 vCPUs (AMD EPYC).", "r²SCAN single point, 14 runs (spin-polarised): from 10 s (7 atoms, 384 k-points, light settings) to 35 s (14 atoms, 324 k-points) on 16 vCPUs (AMD EPYC), summing to 4.9 min.", "r²SCAN relaxation (7 atoms, 288 k-points, spin-polarised, 5 steps): 18 s on 16 vCPUs (AMD EPYC).", "r²SCAN single point, 3 runs (14 atoms, spin-polarised, light settings): from 59 s (216 k-points) to 73 s (200 k-points) on 16 vCPUs (AMD EPYC), summing to 3.3 min.", "r²SCAN single point with band energies (14 atoms, 324 k-points, bands at 236 k-points, spin-polarised): 51 s on 16 vCPUs (AMD EPYC).", "Together these used 2.5 vCPU-hours."]}}